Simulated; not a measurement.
{"material": "amorphous Si₉₅Al₅ oxynitride with 24% N", "family": "silicate glasses and oxynitrides", "design": {"base": "Si", "second": "Al", "second_percent": 5, "third": null, "third_percent": 0, "fourth": null, "fourth_percent": 0, "nitrogen": 24}, "nominal_atomic_percent": {"Al": 1.81, "N": 15.32, "O": 48.5, "Si": 34.38}, "method": "One cell of this glass, which learned potentials quenched from the melt and DFT then relaxed. One cell's values scatter about the glass's. Springs kept the hot anions from pairing. So fast a quench leaves more disorder than a real glass has, and the composition may really crystallise or unmix. VASP then calculated the cells in r²SCAN+rVV10 at one k-point, without spin. A cell counts as relaxed if no force is over 0.15 eV/Å. A learned potential proposes how the ions follow a strain or a field, and directions in which it slides are pinned. That can leave one cell's modulus a fifth too high. The moduli are Voigt's averages, an upper bound. Neighbours are counted within 1.32 times the cation's usual distance to its three nearest anions, and their means are over the cations. The mean bond length averages each kind of bond's median. The formation energy is from the elements' crystals and molecules, whose runs had their own cutoff and k-meshes, with no correction. The electrons' responses are plain r²SCAN's. The spectrum is of independent electrons on a finer mesh, with the empty bands raised by HSE06's shift. Tauc's line is fitted where α is 30,000 to 200,000 per cm, and no gap is given where it ends well below the cells' lowest transitions. The index is at 633 nm, from ε∞ in a finite field, with that spectrum's dispersion.", "check_against_measurements": {"summary": "Against measurements on dense films and bulk glasses of oxides and oxynitrides, this method's mean error, and its root-mean-square error in a change, were: density 1% low and 5% (45 cases); Young's modulus 18% low and 21% (29 cases); index 1% high and 3% (34 cases); dielectric constant κ 3% low and 37% (76 cases); Tauc gap 13% low and 23% (31 cases, and 1 with no value). Over amorphous materials of all sorts, they were 1% high and 2% for 50 bond lengths, and 1% high and 13% for 53 coordination numbers. No formation energy or thermal conductivity was compared.", "properties": {"density": {"bar": "met", "least_change_taken_as_resolved": "12%"}, "Young's modulus": {"bar": "missed, with an error in a change of 21% (23% among films), against a bar of 11% and 64% for predicting no change", "least_change_taken_as_resolved": "26%"}, "refractive index": {"bar": "missed, with an error in a change of 4.1% among films, against a bar of 3.5% and 19% for predicting no change", "least_change_taken_as_resolved": "7%"}, "dielectric constant κ": {"bar": "missed, with an error in a change of 37% (45% among films), against a bar of 15% and 90% for predicting no change", "least_change_taken_as_resolved": "57%"}, "Tauc gap": {"bar": "missed, with an error in a change of 23%, against a bar of 9% and 39% for predicting no change", "least_change_taken_as_resolved": "26%"}, "mean bond length": {"bar": "missed, with an error in a change of 2.7% among films, against a bar of 2% and 22% for predicting no change", "least_change_taken_as_resolved": "4%"}, "mean coordination number": {"bar": "missed, with an error in a change of 13% (15% among films), against a bar of 10% and 69% for predicting no change", "least_change_taken_as_resolved": "17%"}}}, "atoms_in_the_cell": {"Al": 2, "N": 16, "O": 49, "Si": 35}, "density_g_per_cm3": 2.517, "youngs_modulus_gpa": 103.129, "mean_coordination": 3.973, "mean_bond_length_angstrom": 1.663, "formation_energy_ev_per_atom": -2.423, "static_dielectric_constant": 4.915, "refractive_index": 1.616, "tauc_gap_ev": 5.126, "bulk_modulus_gpa": 68.279, "shear_modulus_gpa": 41.309, "electronic_dielectric_constant": 2.571, "hse06_gap_between_levels_at_gamma_ev": 5.065, "failures": [], "structure_from_the_learned_potential": {"cubic_cell_side_angstrom": 11.075, "positions_angstrom": {"Al": [[8.822, 2.944, 6.3], [3.544, 1.921, 4.484]], "N": [[10.112, 0.383, 8.497], [4.056, 2.586, 2.866], [3.636, 3.048, 9.613], [0.773, 4.822, 5.366], [0.316, 6.376, 7.17], [6.41, 1.146, 2.826], [9.607, 6.958, 5.011], [9.211, 0.435, 2.902], [1.019, 7.256, 1.205], [3.147, 6.626, 6.386], [3.299, 0.432, 6.935], [10.498, 6.472, 9.929], [10.835, 4.562, 0.62], [5.221, 1.431, 5.266], [2.431, 7.156, 3.843], [8.186, 2.048, 4.824]], "O": [[9.059, 2.945, 2.192], [8.284, 8.366, 10.977], [2.118, 2.558, 5.25], [8.679, 4.63, 9.21], [4.352, 2.994, 7.038], [4.756, 8.46, 4.955], [8.492, 5.149, 0.673], [7.473, 9.772, 1.867], [2.314, 4.34, 1.909], [10.394, 0.74, 0.252], [8.804, 2.304, 10.039], [7.766, 2.705, 7.647], [6.322, 3.67, 4.153], [2.572, 0.233, 4.305], [10.779, 2.559, 4.047], [8.396, 9.439, 8.5], [10.713, 2.432, 6.57], [5.124, 1.688, 0.424], [2.243, 4.438, 7.658], [5.481, 7.457, 7.679], [10.924, 8.775, 8.537], [0.785, 0.113, 6.534], [1.599, 2.481, 0.105], [7.322, 8.04, 5.703], [10.133, 9.53, 1.433], [9.252, 4.589, 6.101], [3.924, 9.444, 8.58], [2.85, 0.445, 9.788], [3.751, 0.17, 2.024], [1.826, 5.206, 10.557], [9.598, 9.429, 6.347], [5.922, 9.842, 6.874], [9.652, 5.256, 3.111], [4.61, 5.283, 3.174], [4.713, 4.211, 0.765], [5.553, 5.64, 5.716], [8.105, 10.948, 10.46], [9.042, 7.168, 7.608], [6.173, 9.186, 9.594], [7.167, 6.078, 3.71], [6.948, 10.15, 4.37], [6.359, 3.385, 9.852], [8.784, 7.583, 2.441], [1.222, 2.016, 8.596], [2.328, 9.154, 5.753], [4.654, 5.209, 8.229], [0.862, 0.406, 2.279], [5.169, 0.846, 8.372], [2.16, 9.333, 2.353]], "Si": [[8.689, 8.785, 1.419], [2.319, 10.861, 2.675], [3.757, 11.04, 8.528], [1.756, 5.609, 6.628], [2.228, 10.737, 5.894], [9.376, 0.811, 10.073], [5.893, 5.205, 4.196], [10.415, 5.672, 5.872], [9.844, 9.841, 7.914], [3.935, 4.15, 2.213], [9.497, 4.421, 1.763], [7.708, 9.468, 9.934], [9.31, 2.024, 3.543], [7.52, 10.91, 3.015], [0.643, 3.146, 5.237], [1.86, 7.762, 2.48], [8.856, 7.961, 6.167], [10.431, 0.019, 1.727], [6.514, 2.078, 4.341], [5.006, 3.095, 10.69], [9.504, 5.195, 10.461], [5.425, 8.965, 8.173], [10.515, 7.191, 8.355], [3.691, 3.929, 8.165], [1.461, 4.024, 0.569], [8.73, 6.497, 3.62], [4.893, 1.367, 2.006], [7.806, 3.234, 9.151], [0.661, 6.244, 0.033], [6.18, 9.157, 5.404], [2.31, 1.98, 9.812], [4.718, 6.228, 6.972], [0.224, 1.239, 7.589], [3.171, 7.859, 5.132], [4.735, 1.429, 6.867]]}}, "structure_relaxed_by_dft": {"cubic_cell_side_angstrom": 11.049, "positions_angstrom": {"Al": [[8.799, 2.943, 6.287], [3.54, 1.915, 4.48]], "N": [[10.079, 0.4, 8.471], [4.042, 2.576, 2.86], [3.623, 3.041, 9.598], [0.777, 4.812, 5.35], [0.321, 6.372, 7.153], [6.408, 1.146, 2.816], [9.592, 6.947, 4.988], [9.2, 0.42, 2.891], [1.015, 7.246, 1.211], [3.151, 6.613, 6.386], [3.288, 0.421, 6.929], [10.467, 6.472, 9.905], [10.797, 4.544, 0.614], [5.213, 1.409, 5.26], [2.405, 7.101, 3.853], [8.177, 2.028, 4.82]], "O": [[9.017, 2.917, 2.174], [8.275, 8.333, 10.927], [2.12, 2.544, 5.253], [8.657, 4.638, 9.17], [4.353, 2.983, 7.028], [4.736, 8.439, 4.93], [8.455, 5.133, 0.666], [7.462, 9.738, 1.845], [2.294, 4.338, 1.921], [10.385, 0.754, 0.247], [8.789, 2.324, 10.018], [7.734, 2.701, 7.626], [6.319, 3.655, 4.153], [2.576, 0.233, 4.303], [10.765, 2.55, 4.02], [8.364, 9.432, 8.462], [10.684, 2.439, 6.546], [5.12, 1.688, 0.421], [2.234, 4.421, 7.638], [5.491, 7.438, 7.668], [10.898, 8.78, 8.515], [0.77, 0.117, 6.513], [1.595, 2.476, 0.124], [7.302, 8.022, 5.675], [10.12, 9.502, 1.405], [9.228, 4.585, 6.082], [3.898, 9.403, 8.562], [2.825, 0.435, 9.783], [3.757, 0.161, 2.015], [1.824, 5.202, 10.535], [9.572, 9.425, 6.309], [5.903, 9.822, 6.853], [9.621, 5.22, 3.103], [4.59, 5.269, 3.193], [4.696, 4.211, 0.776], [5.554, 5.617, 5.719], [8.092, 10.929, 10.437], [9.02, 7.164, 7.584], [6.149, 9.184, 9.579], [7.15, 6.064, 3.693], [6.922, 10.126, 4.344], [6.343, 3.405, 9.836], [8.776, 7.55, 2.415], [1.216, 2.023, 8.577], [2.302, 9.126, 5.736], [4.648, 5.196, 8.229], [0.872, 0.392, 2.27], [5.155, 0.83, 8.372], [2.183, 9.295, 2.39]], "Si": [[8.679, 8.751, 1.395], [2.329, 10.831, 2.672], [3.735, 11.002, 8.523], [1.756, 5.599, 6.612], [2.216, 10.709, 5.886], [9.356, 0.826, 10.047], [5.886, 5.189, 4.196], [10.396, 5.665, 5.853], [9.814, 9.836, 7.881], [3.914, 4.142, 2.223], [9.46, 4.392, 1.749], [7.689, 9.451, 9.904], [9.29, 2.008, 3.533], [7.509, 10.875, 2.993], [0.647, 3.139, 5.216], [1.847, 7.731, 2.494], [8.835, 7.949, 6.139], [10.416, 0.014, 1.712], [6.506, 2.061, 4.341], [4.991, 3.097, 10.669], [9.475, 5.193, 10.43], [5.409, 8.947, 8.157], [10.493, 7.191, 8.332], [3.681, 3.918, 8.151], [1.445, 4.022, 0.579], [8.715, 6.476, 3.603], [4.892, 1.364, 2.002], [7.782, 3.242, 9.126], [0.663, 6.252, 0.023], [6.158, 9.136, 5.381], [2.299, 1.977, 9.799], [4.717, 6.213, 6.97], [0.218, 1.248, 7.568], [3.155, 7.833, 5.122], [4.727, 1.414, 6.861]]}}, "run_times": ["melt and quench on the learned potential PET-MAD-S 1.6 (with VASP's single points, to correct its pressure), 6 runs (100 to 105 atoms): 6,913 to 9,561 s each on 4 vCPUs (AMD EPYC).", "r²SCAN+rVV10 relaxation in VASP, 6 runs (100 to 105 atoms): 264 to 548 s each on 16 vCPUs (AMD EPYC).", "r²SCAN response to a field in VASP, 4 runs (100 to 105 atoms): 899 to 1,549 s each on 16 vCPUs (AMD EPYC).", "r²SCAN+rVV10 force constants in VASP, 4 runs (100 to 105 atoms): 380 to 867 s each on 16 vCPUs (AMD EPYC, Intel Xeon).", "r²SCAN+rVV10 elastic constants in VASP, 6 runs (100 to 105 atoms): 645 to 1,072 s each on 16 vCPUs (AMD EPYC).", "HSE06 levels in VASP, 4 runs (100 to 105 atoms): 84 to 192 s each on 16 vCPUs (AMD EPYC).", "r²SCAN optical spectrum in VASP, 4 runs (100 to 105 atoms): 415 to 784 s each on 16 vCPUs (AMD EPYC).", "r²SCAN response to a field in VASP (again, by damped steps, as the Born charges had missed their sum rule), 2 runs (100 to 102 atoms): 1,937 to 1,994 s each on 16 vCPUs (AMD EPYC)."]}